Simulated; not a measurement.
{"formula": "Y2ScAl", "space_group": "P4mm", "property": "relaxed structure and formation energy", "method": {"name": "r²SCAN", "program": "dft", "known_error": "On alloys and other crystals with few anions or none in our tests, it missed measured formation enthalpies by 0.05 eV per atom and volumes by 1.5% on average. Its competing phases and elements may have used any of our builds. Put on one zero, their energies agreed within 0.13 meV per atom in nine of ten, but about one magnetic run in fifty ended in another state."}, "notes": ["A learned potential took the relaxation's first steps, and DFT finished it. No distortion of lower symmetry was looked for, except any that an order of spins or orbitals brings, so the crystal may be unstable against one.", "The hull is built from a list of measured and predicted phases of these elements, in the same method. Most of those were relaxed by a learned potential and then loosely by DFT, which in a few left the potential's cell as it was.", "In our tests the cohesive energies of 22 transition metals missed by 0.4 eV per atom on average, and a compound carries its elements' errors in proportion.", "The states at the Fermi level are averaged over about 0.1 eV.", "A label such as Y1 counts that element's sites, in the structure's order.", "The formation energy is relative to hcp Y (ferromagnetic in r²SCAN, unlike the real metal; the moments lower that metal by about 40 meV per Y atom), hcp Sc (ferromagnetic in r²SCAN, unlike the real metal; the moments lower that metal by about 40 meV per Sc atom) and fcc Al.", "r²SCAN can give a metal moments that are too large, or that the real one lacks, and can choose the wrong order."], "values": {"formation_energy_eV_per_atom": -0.201, "energy_above_hull_meV_per_atom": 66, "cohesive_energy_eV_per_atom": 4.17, "band_gap_eV": 0.0, "states_at_fermi_level_per_eV_per_atom": 0.72, "unenhanced_sommerfeld_coefficient_mJ_per_K2_per_mol_of_atoms": 1.7, "density_g_per_cm3": 3.93, "volume_Å3_per_atom": 26.37, "magnetic_order": "antiferromagnetic", "kind_of_order_is_decided_in_this_method": true, "net_moment_μB_per_formula_unit": 0.0, "dimensions_of_bonding": 3, "is_polar": true, "nearest_neighbours_Å": {"Sc–Al": 2.97, "Y–Al": 3.15, "Y–Sc": 3.42}, "neighbours": {"Y1": "4 Al at 3.15 Å, 8 Y (4 at 3.48 and 4 at 3.66 Å) and 1 Sc at 3.61 Å", "Y2": "4 Sc at 3.42 Å and 8 Y (4 at 3.48 and 4 at 3.66 Å)", "Sc": "4 Al at 2.97 Å, 5 Y (4 at 3.42 and 1 at 3.61 Å) and 4 Sc at 3.48 Å", "Al": "4 Sc at 2.97 Å and 4 Y at 3.15 Å"}, "shortest_distances_of_other_pairs_Å": {"Al–Al": 3.48}, "lowest_mixture_of_other_formulas": [{"formula": "Sc2Al", "space_group": "P6_3/mmc", "share_of_atoms": 0.375, "formation_energy_eV_per_atom": -0.376, "structure_is_from": "the Materials Project"}, {"formula": "Y2Al", "space_group": "Pnma", "share_of_atoms": 0.375, "formation_energy_eV_per_atom": -0.336, "structure_is_from": "the Materials Project"}, {"formula": "Y", "share_of_atoms": 0.25}], "energy_above_that_mixture_meV_per_atom": 66}, "structure": {"cell": {"a": 3.483, "c": 8.693}, "sites": [["Y", "1a", 0, 0, 0], ["Y", "1b", 0.5, 0.5, 0.3119], ["Sc", "1a", 0, 0, 0.5846], ["Al", "1b", 0.5, 0.5, 0.7747]], "relaxed_in": "r²SCAN", "before_relaxation": {"source": "a calculated one from the Alexandria database", "space_group": "P4mm", "cell": {"a": 3.45, "c": 8.767}, "sites": [["Y", "1a", 0, 0, 0], ["Y", "1b", 0.5, 0.5, 0.3067], ["Sc", "1a", 0, 0, 0.581], ["Al", "1b", 0.5, 0.5, 0.7734]]}}, "notes_on_the_results": {"notes": ["Another structure of this formula, one from Alexandria in space group Imm2, lies 24 meV per atom below the crystal. That structure has a formation energy of −0.225 eV per atom and 26.3 Å³ per atom, and is listed with 4 atoms in its primitive cell. On its own mesh of k-points, that structure's gap is zero in r²SCAN."]}, "run_times": {"relaxation_and_ground_state": ["The learned potential PET-MAD, first guess at the structure, which DFT may not use (4 atoms): 12 s on 4 vCPUs (Intel Xeon).", "r²SCAN single point, 8 runs: from 13 s (4 atoms, 384 k-points, spin-polarised, light settings) to 73 s (8 atoms, 192 k-points, spin-polarised, light settings) on 4 vCPUs (Intel Xeon), summing to 4.4 min.", "r²SCAN single point, 3 runs (spin-polarised, light settings): from 10 s (8 atoms, 192 k-points) to 22 s (16 atoms, 96 k-points) on 16 vCPUs (AMD EPYC), summing to 45 s.", "r²SCAN relaxation (4 atoms, 384 k-points, spin-polarised, 6 steps): 66 s on 4 vCPUs (Intel Xeon).", "r²SCAN relaxation, 4 runs (spin-polarised): from 20 s (4 atoms, 1,960 k-points, 4 steps) to 67 s (8 atoms, 980 k-points, 4 steps) on 16 vCPUs, summing to 3.0 min.", "r²SCAN single point with band energies (8 atoms, 980 k-points, bands at 306 k-points, spin-polarised): 65 s on 16 vCPUs (AMD EPYC).", "Together these used 1.7 vCPU-hours."]}}